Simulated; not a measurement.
{"formula": "Bi2TeSe2", "space_group": "R-3m", "property": "point defect", "of": {"defect": "Se on Te's site"}, "method": {"name": "HSE06 supercell at one k-point, with the atoms held where r²SCAN+rVV10 left them after a search in PBEsol, and corrected for its size", "program": "VASP 6.6.1, with our DFT code for the band gap and the permittivities, and pydefect 0.10.1 for the correction", "known_error": "This sort of defect wasn't checked systematically, but donors' levels deeper than 0.1 eV were 0.3 eV from measured ones on average, and anion vacancies' 0.5 eV."}, "notes": ["Charges from +2 to −2 were calculated, in a supercell of 50 atoms whose images lie 11.2 Å apart. There, at one mean-value k-point, away from Γ, VASP relaxed 14 defect structures with PBEsol, and then, with r²SCAN+rVV10, the best at each charge that the defect held. A relaxation stops, often at its first step in the second functional, once it is predicted to gain under 4 meV more in the first or 8 meV in the second, and that gain is counted. One that runs out of steps may have up to 50 meV left. The size correction (after Kumagai and Oba) uses a static permittivity of 16 to 104 by axis.", "An electron that might trap itself beside it wasn't sought. Only the nearest neighbours are listed, so longer bonds may be left out.", "The remaining notes are on the crystal's structure and ground state.", "The ground state's two gaps alone don't show whether spin–orbit coupling has inverted the bands.", "Without spin–orbit coupling, the gap in r²SCAN+rVV10 of a compound of Pb, Bi or Po can be far wider than the real one, as it is in PbTe and Bi₂Te₃.", "With spin–orbit coupling a gap in r²SCAN+rVV10 is usually too narrow, unless the bands are inverted, so it needn't be nearer the real one than the gap without."], "caution": "Some of these results are doubtful; see the notes after them.", "structure": {"cell": {"a": 4.236, "c": 29.873}, "sites": [["Bi", "6c", 0, 0, 0.4043], ["Te", "3a", 0, 0, 0], ["Se", "6c", 0, 0, 0.2122]], "relaxed_in": "r²SCAN+rVV10", "starting_structure": "a calculated one from the Materials Project"}, "values": {"host_band_gap_eV": 1.19, "stable_charges": [2, 0], "transition_levels": [{"charges": "+2/0", "above_valence_band_eV": 0.18, "below_conduction_band_eV": 1.02}]}, "ground_state": {"method": "r²SCAN+rVV10", "program": "our DFT code", "energy_above_hull_meV_per_atom": 41, "magnetic_order": "none"}, "notes_on_the_results": {"notes": ["VASP then ran HSE06 on two of the defect's structures and on the perfect cell, with the atoms held. Those are the states that were stable in r²SCAN or might become so, and the hybrid hasn't tested any other charge. The valence-band top is the perfect cell's highest level, moved by r²SCAN's step from its k-point to the true top, and the gap of 1.2 eV is HSE06's by our DFT code. These values leave out spin–orbit coupling, which narrows the ground state's gap by 0.92 eV.", "As the Fermi level rises through the gap, the defect's charge goes from +2 to 0. (+2/0) lies 0.18 eV above the valence-band top and 1.02 eV below the conduction-band bottom. It takes more than one electron at once (negative U), and there the charge +1 lies at most 0.18 eV higher (as 0 with a free hole). No negative state was found to be stable in the gap.", "Counting from the valence-band top, the study from r²SCAN+rVV10's energies, in the same gap, has (+2/0) at 0.06 eV.", "At a charge of 0, it has 6 Bi at 3.14 Å, where Te had 6 Bi at 3.24 Å. At a charge of +2, it has 5 Bi at 2.74 to 3.29 Å, where Te had 6 Bi at 3.24 Å.", "That near the valence-band top, and at so high a charge, (+2/0) may not lie in the gap at all, given the error of the correction for the cell's size.", "The remaining notes are on the crystal's structure and ground state.", "Another structure of this formula, one from the Materials Project in space group R3m, lies 40 meV per atom below the crystal."]}, "run_times": {"this_property": ["Our DFT code, r²SCAN single point, 2 runs (5 atoms): 6 s (81 k-points) and 6 s (338 k-points) on 4 vCPUs (Intel Xeon).", "Our DFT code, r²SCAN single point with band energies, 4 runs (5 atoms): from 5 s (121 k-points, bands at 4 k-points) to 8 s (81 k-points, bands at 59 k-points) on 4 vCPUs, summing to 26 s.", "Our DFT code, HSE06 single point with band energies (5 atoms, 100 k-points, bands at 7 k-points): 65 s on 16 vCPUs (AMD EPYC).", "Our DFT code, r²SCAN DFPT Γ-point phonons, permittivity and Born charges with their ground state (5 atoms, 200 k-points, 1,350-point k-mesh for the density and further k-points of its own for the field's response): 44 s on 16 vCPUs (AMD EPYC).", "pydefect, finite-size charge corrections, 15 runs: 2 to 3 s each on 4 vCPUs, summing to 37 s.", "Its runs, timed or not, include those on the perfect crystal, and the semilocal search for the defect's structures."]}}